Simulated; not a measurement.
{"series": "Quadrupole couplings: perfect cells of amorphous In–Ga–Zn oxide (In:Ga:Zn = 2:2:1)", "what_changes": "the cell, or the atom", "about": "These values are gathered from the members' own records, and the series may have further members that aren't given here. A pair of members is compared in the methods that have both. The methods disagree on it if two put it in opposite orders, each by more than any stated margin, and it's otherwise too close to tell if one is within that margin. Signs are counted likewise. A percentage is null where the mean size is within the margin. Agreement between methods doesn't show that they're right.", "quantities": [{"quantity": "the mean size of ¹¹⁵In's C_Q over a cell's atoms, in MHz", "methods_and_checks": ["Plane-wave PAW DFT in VASP 6.6.1, with the potentials In_d, Ga_d_GW, Zn, O and H, at 450 eV, in a periodic amorphous cell of about 72 metal atoms, made self-consistent at the one k-point (¼, ¼, ¼). Each run begins with a rough one in PBEsol, which in a charged cell gives a BRMIX warning, as it starts from neutral atoms. Every run is a single point at a structure that r²SCAN relaxed in our DFT code, in a cell that a learned potential had quenched. r²SCAN and LAK are meta-GGAs, and HSE06 is a screened hybrid. A quadrupole coupling, as NMR sees it, is C_Q = eQV_zz/h, where V_zz is the largest principal value in size of the electric field gradient at the nucleus, with the atoms at rest and no spin. η is that tensor's asymmetry, from 0 to 1, and near 1 the sign of C_Q means little. Q is 2.85783 for ²H, −25.58 for ¹⁷O, 772 for ¹¹⁵In, 107 for ⁷¹Ga and 122 for ⁶⁷Zn, in mb (Pyykkö, Mol. Phys. 116, 1328, 2018), the last good to 8%. The cores are frozen, so their polarisation is left out. Semicore r²SCAN frees the s and p shells under the metals' d shells, with their _sv_GW potentials at 520 eV. In, Ga and Zn count as bonded to O within 2.65, 2.35 and 2.5 Å, and to H within 2.45, 2.2 and 2.25, and H to O within 1.3. Against PySCF's r²SCAN with all electrons in 11 small molecules, the gradients at In, Ga and Zn were on average 10 to 12% too small with the usual potentials, and 2 to 4% with semicore ones, which free the next s and p shells. With either they were about 4% too small at O, and 3% too large at H. In four cells of amorphous InGaZnO₄, semicore potentials raised In's by 10%, Ga's by 9% and Zn's by 4%. No value here is corrected for that. In five defects' cells with the usual potentials, a cutoff of 600 eV or four k-points moved an element's in r²SCAN by under 1% on average. No larger cell was tried, and no second code has repeated a film. Against seven measured couplings of Zn, Ga and O in crystalline oxides and hydroxides, r²SCAN's median miss was 20%, which misses our bar of 15%, LAK's 20% and HSE06's 18%. r²SCAN's were 20 to 26% too small at three Ga, 43% at the one Zn, and up to 17% too large at three O. With semicore potentials, which we tried afterwards, its median miss was 18%. We found none at In or H, or in a film."], "members": [{"member": "cell 1", "r²SCAN": 197.0, "LAK": 195.0, "HSE06": 207.0, "semicore r²SCAN": 218.0}, {"member": "cell 2", "r²SCAN": 207.0, "LAK": 205.0, "HSE06": 218.0, "semicore r²SCAN": 227.0}, {"member": "cell 3", "r²SCAN": 201.0, "LAK": 199.0, "HSE06": 211.0, "semicore r²SCAN": 218.0}, {"member": "cell 4", "r²SCAN": 229.0, "LAK": 227.0, "HSE06": 241.0, "semicore r²SCAN": 248.0}, {"member": "cell 5", "r²SCAN": 191.0, "LAK": 189.0, "HSE06": 201.0, "semicore r²SCAN": 208.0}, {"member": "cell 6", "r²SCAN": 218.0, "LAK": 216.0, "HSE06": 231.0, "semicore r²SCAN": 238.0}, {"member": "cell 7", "r²SCAN": 222.0, "LAK": 220.0, "HSE06": 234.0, "semicore r²SCAN": 239.0}, {"member": "cell 8", "r²SCAN": 201.0, "LAK": 200.0, "HSE06": 213.0, "semicore r²SCAN": 220.0}], "agreement": {"margin": 2.0, "all methods": {"on_each_member's_sign": {"agree": 8, "disagree": 0}, "on_each_pair's_order": {"agree": 24, "disagree": 0, "too_close_to_tell": 4}}, "LAK against r²SCAN": {"on_each_member's_sign": {"agree": 8, "disagree": 0}, "on_each_pair's_order": {"agree": 27, "disagree": 0, "too_close_to_tell": 1}, "mean_difference": -1.88, "mean_absolute_difference_as_percent_of_the_mean_size": 0.9, "mean_absolute_difference_in_changes_between_members_as_percent_of_their_mean_size": 1.6}, "HSE06 against r²SCAN": {"on_each_member's_sign": {"agree": 8, "disagree": 0}, "on_each_pair's_order": {"agree": 27, "disagree": 0, "too_close_to_tell": 1}, "mean_difference": 11.2, "mean_absolute_difference_as_percent_of_the_mean_size": 5.4, "mean_absolute_difference_in_changes_between_members_as_percent_of_their_mean_size": 8.5}, "semicore r²SCAN against r²SCAN": {"on_each_member's_sign": {"agree": 8, "disagree": 0}, "on_each_pair's_order": {"agree": 24, "disagree": 0, "too_close_to_tell": 4}, "mean_difference": 18.8, "mean_absolute_difference_as_percent_of_the_mean_size": 9.0, "mean_absolute_difference_in_changes_between_members_as_percent_of_their_mean_size": 11.6}}}, {"quantity": "the mean size of ⁷¹Ga's C_Q over a cell's atoms, in MHz", "methods_and_checks": ["Plane-wave PAW DFT in VASP 6.6.1, with the potentials In_d, Ga_d_GW, Zn, O and H, at 450 eV, in a periodic amorphous cell of about 72 metal atoms, made self-consistent at the one k-point (¼, ¼, ¼). Each run begins with a rough one in PBEsol, which in a charged cell gives a BRMIX warning, as it starts from neutral atoms. Every run is a single point at a structure that r²SCAN relaxed in our DFT code, in a cell that a learned potential had quenched. r²SCAN and LAK are meta-GGAs, and HSE06 is a screened hybrid. A quadrupole coupling, as NMR sees it, is C_Q = eQV_zz/h, where V_zz is the largest principal value in size of the electric field gradient at the nucleus, with the atoms at rest and no spin. η is that tensor's asymmetry, from 0 to 1, and near 1 the sign of C_Q means little. Q is 2.85783 for ²H, −25.58 for ¹⁷O, 772 for ¹¹⁵In, 107 for ⁷¹Ga and 122 for ⁶⁷Zn, in mb (Pyykkö, Mol. Phys. 116, 1328, 2018), the last good to 8%. The cores are frozen, so their polarisation is left out. Semicore r²SCAN frees the s and p shells under the metals' d shells, with their _sv_GW potentials at 520 eV. In, Ga and Zn count as bonded to O within 2.65, 2.35 and 2.5 Å, and to H within 2.45, 2.2 and 2.25, and H to O within 1.3. Against PySCF's r²SCAN with all electrons in 11 small molecules, the gradients at In, Ga and Zn were on average 10 to 12% too small with the usual potentials, and 2 to 4% with semicore ones, which free the next s and p shells. With either they were about 4% too small at O, and 3% too large at H. In four cells of amorphous InGaZnO₄, semicore potentials raised In's by 10%, Ga's by 9% and Zn's by 4%. No value here is corrected for that. In five defects' cells with the usual potentials, a cutoff of 600 eV or four k-points moved an element's in r²SCAN by under 1% on average. No larger cell was tried, and no second code has repeated a film. Against seven measured couplings of Zn, Ga and O in crystalline oxides and hydroxides, r²SCAN's median miss was 20%, which misses our bar of 15%, LAK's 20% and HSE06's 18%. r²SCAN's were 20 to 26% too small at three Ga, 43% at the one Zn, and up to 17% too large at three O. With semicore potentials, which we tried afterwards, its median miss was 18%. We found none at In or H, or in a film."], "members": [{"member": "cell 1", "r²SCAN": 16.7, "LAK": 16.8, "HSE06": 17.3, "semicore r²SCAN": 18.2}, {"member": "cell 2", "r²SCAN": 15.8, "LAK": 15.8, "HSE06": 16.4, "semicore r²SCAN": 17.2}, {"member": "cell 3", "r²SCAN": 17.0, "LAK": 17.1, "HSE06": 17.7, "semicore r²SCAN": 18.6}, {"member": "cell 4", "r²SCAN": 16.4, "LAK": 16.4, "HSE06": 17.0, "semicore r²SCAN": 17.8}, {"member": "cell 5", "r²SCAN": 15.7, "LAK": 15.8, "HSE06": 16.3, "semicore r²SCAN": 17.0}, {"member": "cell 6", "r²SCAN": 16.2, "LAK": 16.3, "HSE06": 16.9, "semicore r²SCAN": 17.6}, {"member": "cell 7", "r²SCAN": 16.1, "LAK": 16.2, "HSE06": 16.7, "semicore r²SCAN": 17.5}, {"member": "cell 8", "r²SCAN": 14.9, "LAK": 15.0, "HSE06": 15.5, "semicore r²SCAN": 16.3}], "agreement": {"margin": 0.2, "all methods": {"on_each_member's_sign": {"agree": 8, "disagree": 0}, "on_each_pair's_order": {"agree": 24, "disagree": 0, "too_close_to_tell": 4}}, "LAK against r²SCAN": {"on_each_member's_sign": {"agree": 8, "disagree": 0}, "on_each_pair's_order": {"agree": 24, "disagree": 0, "too_close_to_tell": 4}, "mean_difference": 0.075, "mean_absolute_difference_as_percent_of_the_mean_size": 0.5, "mean_absolute_difference_in_changes_between_members_as_percent_of_their_mean_size": 5.6}, "HSE06 against r²SCAN": {"on_each_member's_sign": {"agree": 8, "disagree": 0}, "on_each_pair's_order": {"agree": 25, "disagree": 0, "too_close_to_tell": 3}, "mean_difference": 0.625, "mean_absolute_difference_as_percent_of_the_mean_size": 3.9, "mean_absolute_difference_in_changes_between_members_as_percent_of_their_mean_size": 5.6}, "semicore r²SCAN against r²SCAN": {"on_each_member's_sign": {"agree": 8, "disagree": 0}, "on_each_pair's_order": {"agree": 25, "disagree": 0, "too_close_to_tell": 3}, "mean_difference": 1.43, "mean_absolute_difference_as_percent_of_the_mean_size": 8.9, "mean_absolute_difference_in_changes_between_members_as_percent_of_their_mean_size": 12.0}}}, {"quantity": "the mean size of ⁶⁷Zn's C_Q over a cell's atoms, in MHz", "methods_and_checks": ["Plane-wave PAW DFT in VASP 6.6.1, with the potentials In_d, Ga_d_GW, Zn, O and H, at 450 eV, in a periodic amorphous cell of about 72 metal atoms, made self-consistent at the one k-point (¼, ¼, ¼). Each run begins with a rough one in PBEsol, which in a charged cell gives a BRMIX warning, as it starts from neutral atoms. Every run is a single point at a structure that r²SCAN relaxed in our DFT code, in a cell that a learned potential had quenched. r²SCAN and LAK are meta-GGAs, and HSE06 is a screened hybrid. A quadrupole coupling, as NMR sees it, is C_Q = eQV_zz/h, where V_zz is the largest principal value in size of the electric field gradient at the nucleus, with the atoms at rest and no spin. η is that tensor's asymmetry, from 0 to 1, and near 1 the sign of C_Q means little. Q is 2.85783 for ²H, −25.58 for ¹⁷O, 772 for ¹¹⁵In, 107 for ⁷¹Ga and 122 for ⁶⁷Zn, in mb (Pyykkö, Mol. Phys. 116, 1328, 2018), the last good to 8%. The cores are frozen, so their polarisation is left out. Semicore r²SCAN frees the s and p shells under the metals' d shells, with their _sv_GW potentials at 520 eV. In, Ga and Zn count as bonded to O within 2.65, 2.35 and 2.5 Å, and to H within 2.45, 2.2 and 2.25, and H to O within 1.3. Against PySCF's r²SCAN with all electrons in 11 small molecules, the gradients at In, Ga and Zn were on average 10 to 12% too small with the usual potentials, and 2 to 4% with semicore ones, which free the next s and p shells. With either they were about 4% too small at O, and 3% too large at H. In four cells of amorphous InGaZnO₄, semicore potentials raised In's by 10%, Ga's by 9% and Zn's by 4%. No value here is corrected for that. In five defects' cells with the usual potentials, a cutoff of 600 eV or four k-points moved an element's in r²SCAN by under 1% on average. No larger cell was tried, and no second code has repeated a film. Against seven measured couplings of Zn, Ga and O in crystalline oxides and hydroxides, r²SCAN's median miss was 20%, which misses our bar of 15%, LAK's 20% and HSE06's 18%. r²SCAN's were 20 to 26% too small at three Ga, 43% at the one Zn, and up to 17% too large at three O. With semicore potentials, which we tried afterwards, its median miss was 18%. We found none at In or H, or in a film."], "members": [{"member": "cell 1", "r²SCAN": 20.9, "LAK": 21.2, "HSE06": 21.4, "semicore r²SCAN": 21.6}, {"member": "cell 2", "r²SCAN": 19.4, "LAK": 19.8, "HSE06": 20.0, "semicore r²SCAN": 20.3}, {"member": "cell 3", "r²SCAN": 24.6, "LAK": 25.0, "HSE06": 25.1, "semicore r²SCAN": 25.6}, {"member": "cell 4", "r²SCAN": 17.9, "LAK": 18.2, "HSE06": 18.4, "semicore r²SCAN": 18.4}, {"member": "cell 5", "r²SCAN": 17.0, "LAK": 17.3, "HSE06": 17.6, "semicore r²SCAN": 18.1}, {"member": "cell 6", "r²SCAN": 20.4, "LAK": 20.7, "HSE06": 21.0, "semicore r²SCAN": 20.9}, {"member": "cell 7", "r²SCAN": 20.5, "LAK": 20.9, "HSE06": 21.1, "semicore r²SCAN": 21.2}, {"member": "cell 8", "r²SCAN": 21.7, "LAK": 22.0, "HSE06": 22.3, "semicore r²SCAN": 22.6}], "agreement": {"margin": 0.2, "all methods": {"on_each_member's_sign": {"agree": 8, "disagree": 0}, "on_each_pair's_order": {"agree": 27, "disagree": 0, "too_close_to_tell": 1}}, "LAK against r²SCAN": {"on_each_member's_sign": {"agree": 8, "disagree": 0}, "on_each_pair's_order": {"agree": 27, "disagree": 0, "too_close_to_tell": 1}, "mean_difference": 0.338, "mean_absolute_difference_as_percent_of_the_mean_size": 1.7, "mean_absolute_difference_in_changes_between_members_as_percent_of_their_mean_size": 2.0}, "HSE06 against r²SCAN": {"on_each_member's_sign": {"agree": 8, "disagree": 0}, "on_each_pair's_order": {"agree": 27, "disagree": 0, "too_close_to_tell": 1}, "mean_difference": 0.563, "mean_absolute_difference_as_percent_of_the_mean_size": 2.8, "mean_absolute_difference_in_changes_between_members_as_percent_of_their_mean_size": 2.0}, "semicore r²SCAN against r²SCAN": {"on_each_member's_sign": {"agree": 8, "disagree": 0}, "on_each_pair's_order": {"agree": 27, "disagree": 0, "too_close_to_tell": 1}, "mean_difference": 0.788, "mean_absolute_difference_as_percent_of_the_mean_size": 3.9, "mean_absolute_difference_in_changes_between_members_as_percent_of_their_mean_size": 9.8}}}, {"quantity": "the mean size of ¹⁷O's C_Q over a cell's atoms, in MHz", "methods_and_checks": ["Plane-wave PAW DFT in VASP 6.6.1, with the potentials In_d, Ga_d_GW, Zn, O and H, at 450 eV, in a periodic amorphous cell of about 72 metal atoms, made self-consistent at the one k-point (¼, ¼, ¼). Each run begins with a rough one in PBEsol, which in a charged cell gives a BRMIX warning, as it starts from neutral atoms. Every run is a single point at a structure that r²SCAN relaxed in our DFT code, in a cell that a learned potential had quenched. r²SCAN and LAK are meta-GGAs, and HSE06 is a screened hybrid. A quadrupole coupling, as NMR sees it, is C_Q = eQV_zz/h, where V_zz is the largest principal value in size of the electric field gradient at the nucleus, with the atoms at rest and no spin. η is that tensor's asymmetry, from 0 to 1, and near 1 the sign of C_Q means little. Q is 2.85783 for ²H, −25.58 for ¹⁷O, 772 for ¹¹⁵In, 107 for ⁷¹Ga and 122 for ⁶⁷Zn, in mb (Pyykkö, Mol. Phys. 116, 1328, 2018), the last good to 8%. The cores are frozen, so their polarisation is left out. Semicore r²SCAN frees the s and p shells under the metals' d shells, with their _sv_GW potentials at 520 eV. In, Ga and Zn count as bonded to O within 2.65, 2.35 and 2.5 Å, and to H within 2.45, 2.2 and 2.25, and H to O within 1.3. Against PySCF's r²SCAN with all electrons in 11 small molecules, the gradients at In, Ga and Zn were on average 10 to 12% too small with the usual potentials, and 2 to 4% with semicore ones, which free the next s and p shells. With either they were about 4% too small at O, and 3% too large at H. In four cells of amorphous InGaZnO₄, semicore potentials raised In's by 10%, Ga's by 9% and Zn's by 4%. No value here is corrected for that. In five defects' cells with the usual potentials, a cutoff of 600 eV or four k-points moved an element's in r²SCAN by under 1% on average. No larger cell was tried, and no second code has repeated a film. Against seven measured couplings of Zn, Ga and O in crystalline oxides and hydroxides, r²SCAN's median miss was 20%, which misses our bar of 15%, LAK's 20% and HSE06's 18%. r²SCAN's were 20 to 26% too small at three Ga, 43% at the one Zn, and up to 17% too large at three O. With semicore potentials, which we tried afterwards, its median miss was 18%. We found none at In or H, or in a film."], "members": [{"member": "cell 1", "r²SCAN": 4.09, "LAK": 3.83, "HSE06": 4.26, "semicore r²SCAN": 4.1}, {"member": "cell 2", "r²SCAN": 4.05, "LAK": 3.81, "HSE06": 4.22, "semicore r²SCAN": 4.06}, {"member": "cell 3", "r²SCAN": 3.86, "LAK": 3.62, "HSE06": 4.02, "semicore r²SCAN": 3.86}, {"member": "cell 4", "r²SCAN": 4.05, "LAK": 3.77, "HSE06": 4.23, "semicore r²SCAN": 4.06}, {"member": "cell 5", "r²SCAN": 3.7, "LAK": 3.47, "HSE06": 3.85, "semicore r²SCAN": 3.7}, {"member": "cell 6", "r²SCAN": 4.12, "LAK": 3.83, "HSE06": 4.3, "semicore r²SCAN": 4.12}, {"member": "cell 7", "r²SCAN": 3.81, "LAK": 3.57, "HSE06": 3.97, "semicore r²SCAN": 3.82}, {"member": "cell 8", "r²SCAN": 4.04, "LAK": 3.77, "HSE06": 4.21, "semicore r²SCAN": 4.05}], "agreement": {"margin": 0.02, "all methods": {"on_each_member's_sign": {"agree": 8, "disagree": 0}, "on_each_pair's_order": {"agree": 22, "disagree": 0, "too_close_to_tell": 6}}, "LAK against r²SCAN": {"on_each_member's_sign": {"agree": 8, "disagree": 0}, "on_each_pair's_order": {"agree": 22, "disagree": 0, "too_close_to_tell": 6}, "mean_difference": -0.256, "mean_absolute_difference_as_percent_of_the_mean_size": 6.5, "mean_absolute_difference_in_changes_between_members_as_percent_of_their_mean_size": 14.8}, "HSE06 against r²SCAN": {"on_each_member's_sign": {"agree": 8, "disagree": 0}, "on_each_pair's_order": {"agree": 25, "disagree": 0, "too_close_to_tell": 3}, "mean_difference": 0.167, "mean_absolute_difference_as_percent_of_the_mean_size": 4.2, "mean_absolute_difference_in_changes_between_members_as_percent_of_their_mean_size": 6.9}, "semicore r²SCAN against r²SCAN": {"on_each_member's_sign": {"agree": 8, "disagree": 0}, "on_each_pair's_order": {"agree": 24, "disagree": 0, "too_close_to_tell": 4}, "mean_difference": 0.00625, "mean_absolute_difference_as_percent_of_the_mean_size": 0.2, "mean_absolute_difference_in_changes_between_members_as_percent_of_their_mean_size": 3.0}}}]}